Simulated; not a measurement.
{"formula": "Ni2PdPtTe6", "space_group": "R3", "property": "Bader charges", "method": {"name": "r²SCAN, with Bader's analysis of the density", "program": "our DFT code", "known_error": "In our tests on over 100 crystals, our DFT code's and VASP's mean charges of an element differed by 0.01 e in the median, and by about 0.3 e at most, in perchlorates, where our DFT code's match a calculation with all the electrons."}, "notes": ["A Bader charge is not an oxidation state: in a salt it's usually smaller, and in an alloy it also counts how the atoms share the space.", "Our own script averages the atoms' charges, and gives any maximum of the density on a bond between two like atoms of a non-metal or metalloid to those atoms.", "Electrons between the atoms, as in an electride, count as an atom's unless the density has a maximum there.", "The values leave out spin–orbit coupling."], "structure": {"cell": {"a": 6.76, "c": 17.674}, "sites": [["Ni", "3a", 0, 0, 0], ["Ni", "3a", 0, 0, 0.499], ["Pd", "3a", 0, 0, 0.1987], ["Pt", "3a", 0, 0, 0.6965], ["Te", "9b", 0.0148, 0.3114, 0.0956], ["Te", "9b", 0.019, 0.7068, 0.5958]], "relaxed_in": "r²SCAN", "starting_structure": "a calculated one from the Alexandria database"}, "values": {"mean_charges_e": {"Ni": 0.15, "Pd": -0.14, "Pt": -0.43, "Te": 0.05}, "mean_basin_volumes_Å3": {"Ni": 13.0, "Pd": 18.7, "Pt": 21.2, "Te": 27.9}}, "ground_state": {"method": "r²SCAN", "program": "our DFT code", "energy_above_hull_meV_per_atom": 84, "magnetic_order": "ferrimagnetic", "kind_of_order_is_decided_in_this_method": false}, "notes_on_the_results": {"notes": ["The remaining notes are on the crystal's structure and ground state.", "The magnetic order is undecided, since the lowest states are too close to rank with confidence. Its opposed Ni moments are equal, as in an antiferromagnet, and it counts as ferrimagnetic only because no symmetry relates their sites. Only some starts reach its moments, and DFT often gives such a metal moments that the real one lacks, so this one's may not be real."]}, "run_times": {"this_property": ["Our DFT code, r²SCAN single point with Bader charges (10 atoms, 432 k-points, spin-polarised): 3.5 min on 16 vCPUs (Intel Xeon)."]}}